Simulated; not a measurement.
{"formula": "GdScO3", "space_group": "R-3c", "property": "Mössbauer parameters", "of": {"nucleus": "155Gd"}, "method": {"name": "r²SCAN", "program": "dft", "known_error": "In our tests its isomer shifts missed 17 measured ones by 0.02 mm/s on average, of a range of 0.7."}, "notes": ["The parameters are for atoms at rest. Velocities are for the γ ray of 86.5 keV. The coupling is eQVzz, for the ground level's tabulated quadrupole moment Q of +1270 mb (Stone, IAEA, INDC(NDS)-0833, 2021).", "The isomer shift is against a source in SmPd₃, from the density at the nucleus by a straight line that is fitted to the measured shifts of 17 sites. Thirteen of those sites are in closely related silicides, and none is in an oxide. In our tests on three metals, Vzz was 0.4 to 1.6 times the measured one.", "Spin–orbit coupling is left out, which can move the gradients at and beside Gd. In our tests it moved some heavy elements' by next to nothing, and Bi's in Bi₂Se₃ by over half.", "The gradients are those of the magnetic state, whose order, uneven filling of the orbitals or slight distortion can give a site a gradient or an asymmetry that the structure's symmetry forbids.", "The remaining notes are on the crystal's structure and ground state.", "The gap in r²SCAN is typically 20 to 30% too narrow, by our tests.", "r²SCAN can choose the wrong magnetic order, or give one to a crystal that really has none."], "structure": {"cell": {"a": 5.67, "c": 13.604}, "sites": [["Gd", "6a", 0, 0, 0.25], ["Sc", "6b", 0, 0, 0], ["O", "18e", 0.3932, 0, 0.25]], "relaxed_in": "r²SCAN", "starting_structure": "a calculated one from the Open Quantum Materials Database"}, "values": {"sites": {"Gd": {"isomer_shift_mm_per_s": 0.59, "quadrupole_coupling_mm_per_s": 13.93, "Vzz_1e21_V_per_m2": 31.7, "asymmetry": 0, "Vzz_axis": "along c"}}}, "ground_state": {"method": "r²SCAN", "program": "dft", "energy_above_hull_meV_per_atom": 76, "magnetic_order": "antiferromagnetic"}, "notes_on_the_results": {"notes": ["No hyperfine field is given, since in our tests at Eu and Gd its contact part was 3 to 8 times the whole measured field.", "The remaining notes are on the crystal's structure and ground state.", "The crystal lies 76 meV per atom above another structure of this formula, a measured one (COD 1539552) in space group Pnma."]}, "run_times": {"this_property": ["r²SCAN single point with electric field gradients (10 atoms, 7×7×7 k-mesh, spin-polarised): 45 s on 4 vCPUs (AMD EPYC)."]}}